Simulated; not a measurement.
{"formula": "Mg14MnAl", "space_group": "P-6m2", "property": "orbital make-up of the electronic states", "method": {"name": "r²SCAN, with Löwdin's projections of the states", "program": "our DFT code", "known_error": "In our tests on 61 crystals, our DFT code and VASP agreed within 0.05 eV on a centre and 1 point on a share nine times in ten, but another choice of orbitals often changes a share by 10 to 60% of itself, and typically moves a centre by 0.1 eV, or by 0.3 for an early metal's d and 0.7 for a metal's p."}, "notes": ["Our DFT code projects the states on free atoms' orbitals, made orthogonal by Löwdin's method, and our own script averages over energy, so counts and shares are approximate.", "A shell's centre is the mean energy of the middle 80% of its filled states, over all its element's atoms, and its marks are the means around their 10% and 90% points. Its count includes its share of the bonds, so a formally empty shell has one too.", "Energies are from the Fermi level, and states are counted down to −12 eV, or −17 for Al 3p. A shell may have gaps between its marks, so its centre is a mean and needn't be a level. Weight in a distant band can pull a mark far out, and the centre too.", "Densities of states are of both spins, and are converged to about 5%, except beside narrow peaks and in dips. Those at the Fermi level are averaged over about 0.1 eV, so beside a steep edge they take in its tail.", "The remaining notes are on the crystal's structure and ground state.", "r²SCAN can give a metal moments that are too large, or that the real one lacks, and can choose the wrong order."], "caution": "Some of these results are doubtful; see the notes after them.", "structure": {"cell": {"a": 6.273, "c": 10.085}, "sites": [["Mg", "2g", 0, 0, 0.2492], ["Mg", "3j", 0.8327, 0.1673, 0], ["Mg", "3k", 0.834, 0.166, 0.5], ["Mg", "6n", 0.4964, 0.5036, 0.2493], ["Mn", "1c", "1/3", "2/3", 0], ["Al", "1d", "1/3", "2/3", 0.5]], "relaxed_in": "r²SCAN", "starting_structure": "a calculated one from the Alexandria database"}, "values": {"filled_shells": {"Mn 3d": {"electrons_per_atom": 5.6, "centre_eV": -3.55, "lower_mark_eV": -4.0, "upper_mark_eV": -1.5}, "Al 3p": {"electrons_per_atom": 3.6, "centre_eV": -2.64, "lower_mark_eV": -5.1, "upper_mark_eV": -0.7}}, "states_at_the_fermi_level_per_eV_per_atom": 0.36, "mean_states_per_eV_per_atom_in_ranges_from_the_fermi_level": {"−1.5 to 0 eV": 0.39, "−0.3 to 0 eV": 0.39, "0 to 0.3 eV": 0.43, "0 to 1.5 eV": 0.47}, "shares_at_the_fermi_level_percent": {"Mn 3d": 12, "Al 3p": 8, "the rest": 80}, "states_at_the_fermi_level_per_eV_per_atom_of_its_element": {"Mn 3d": 0.7, "Al 3p": 0.49}}, "ground_state": {"method": "r²SCAN", "program": "our DFT code", "energy_above_hull_meV_per_atom": 68, "magnetic_order": "ferromagnetic"}, "notes_on_the_results": {"notes": ["Within 1.5 eV of the Fermi level the density of states, per eV and atom and averaged over about 0.1 eV, is highest (0.50) at +1.25 eV. Within 1.5 eV of the Fermi level it is lowest (0.33) at −0.50 eV.", "The rest of the states lies in shells that aren't named, such as most elements' outer s, or in no orbital, as between the atoms. At the Fermi level it is so large that the named shells are a poor description. Most metals' empty p shells aren't projected on, so their neighbours' counts and shares take in part of that weight."]}, "run_times": {"this_property": ["Our DFT code, r²SCAN single point with density of states, 2 runs (16 atoms, 1,008-point k-mesh for the density of states, spin-polarised): 2.2 min (600 k-points) and 2.6 min (196 k-points) on 16 vCPUs (Intel Xeon)."]}}